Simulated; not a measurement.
{"film": "amorphous In–Ga–Zn oxide (In:Ga:Zn = 1:3:2)", "defect": "one added H", "method": "Plane-wave PAW DFT in VASP 6.6.1, with the potentials In_d, Ga_d_GW, Zn, O and H, at 450 eV, in a periodic amorphous cell of about 72 metal atoms, made self-consistent at the one k-point (¼, ¼, ¼). Each run begins with a rough one in PBEsol, which in a charged cell gives a BRMIX warning, as it starts from neutral atoms. Every run is a single point at a structure that r²SCAN relaxed in our DFT code, in a cell that a learned potential had quenched. A defect's structure is a minimum from a search about one site. It needn't be the lowest there, nor its charge the stable one. The cell has one defect for about 100 O, and a uniform background cancels any charge. Its O are matched to the perfect film's by the least movement, which also names any vacant site, and a distance from the defect is from the nearest of that site and its H. r²SCAN and LAK are meta-GGAs, and HSE06 is a screened hybrid. A quadrupole coupling, as NMR sees it, is C_Q = eQV_zz/h, where V_zz is the largest principal value in size of the electric field gradient at the nucleus, with the atoms at rest and no spin. η is that tensor's asymmetry, from 0 to 1, and near 1 the sign of C_Q means little. Q is 2.85783 for ²H, −25.58 for ¹⁷O, 772 for ¹¹⁵In, 107 for ⁷¹Ga and 122 for ⁶⁷Zn, in mb (Pyykkö, Mol. Phys. 116, 1328, 2018), the last good to 8%. The cores are frozen, so their polarisation is left out. The atoms described are any H, any hydroxyl's O, the nearest metal to any H on metal and, where electrons are trapped, the nearby metal or pair of metals whose spheres gain most s electrons in r²SCAN. Beside an H, those must also match the metals that hold the electrons in our DFT code. If that leaves no O or no metal, the most changed one is added, which is that within 4 Å whose 1s level the defect moves most, up or down. In, Ga and Zn count as bonded to O within 2.65, 2.35 and 2.5 Å, and to H within 2.45, 2.2 and 2.25, and H to O within 1.3.", "film's_making": "The film is modelled by 8 cubic, periodic and stoichiometric cells of 168 atoms, with no surface and no hydrogen of their own. A learned potential cooled each from a melt, at 10 K/ps from 1,900 to 700 K, at no pressure. r²SCAN relaxed the cells to zero pressure, though a cube keeps a shear stress of about 1 GPa, and aged them: it put a vacancy (neutral, and +2) or a proton at each O, or a hydride beside each metal atom, relaxed, undid that and relaxed again, and kept any form that was over 0.04 eV lower with no O–O or metal–metal bond. A wider search can still find lower ones. A sputtered or ALD film isn't made so, and its structure may differ.", "known_errors": "Against PySCF's r²SCAN with all electrons in 11 small molecules, the gradients at In, Ga and Zn were on average 10 to 12% too small with the usual potentials, and 2 to 4% with semicore ones, which free the next s and p shells. With either they were about 4% too small at O, and 3% too large at H. In four cells of amorphous InGaZnO₄, semicore potentials raised In's by 10%, Ga's by 9% and Zn's by 4%. No value here is corrected for that. In five defects' cells with the usual potentials, a cutoff of 600 eV or four k-points moved an element's in r²SCAN by under 1% on average. No larger cell was tried, and no second code has repeated a film.", "lab_check": "Against seven measured couplings of Zn, Ga and O in crystalline oxides and hydroxides, r²SCAN's median miss was 20%, which misses our bar of 15%, LAK's 20% and HSE06's 18%. r²SCAN's were 20 to 26% too small at three Ga, 43% at the one Zn, and up to 17% too large at three O. With semicore potentials, which we tried afterwards, its median miss was 18%. We found none at In or H, or in a film.", "series": "Quadrupole couplings: added H atoms in amorphous In–Ga–Zn oxide (In:Ga:Zn = 1:3:2)", "cell": {"name": "cell 3, site 156", "atoms_with_no_defect": "In12 Ga36 Zn24 O96", "side_Å": 12.78, "film's_density_g/cm³": 5.48}, "charge": "−1", "hydrogen_is": "a hydroxyl", "atoms_within_4_Å_of_the_defect_or_described_below,_by_their_numbers_in_this_cell,_xyz_in_Å": "H 168: 0.00 0.00 0.00; O 78: 0.31 -0.93 0.02; O 156: -0.83 1.72 -0.33; Ga 39: 0.43 -1.50 1.75; Zn 61: 2.31 -0.42 -0.72; O 120: -1.13 -0.42 -2.41; Ga 32: -1.17 1.34 -2.17; Zn 53: -1.88 -1.69 -1.23; O 140: -0.36 -0.25 2.83; Ga 19: 2.47 1.31 0.90; Ga 13: -2.44 1.59 0.63; O 164: 1.78 -0.16 -2.62; O 121: 1.34 2.86 0.97; Ga 24: 0.29 3.33 -0.47; O 116: -0.88 -3.26 -0.66; O 109: -2.93 0.33 1.90; O 149: -3.48 0.62 -0.60; O 148: 0.29 2.38 -2.72; O 135: 2.31 0.81 2.73; O 79: 2.07 -2.26 2.20; Ga 43: 2.02 1.66 -2.83; Zn 62: 0.18 -1.13 -3.70; O 108: -0.30 -3.11 2.30; Ga 38: 0.74 0.81 3.78", "about_this_form": ["Its H is bonded as at charge +1, and metals nearby trap the two further electrons. Except in Ga-rich films with no In, such forms nearly always lie over their site's form at +1 in HSE06, even with the Fermi level at the conduction edge."], "nuclei": [{"nucleus": "²H of atom 168", "is": "a hydroxyl's H", "neighbours_(and_how_many_O_each_metal_has)": "nearest O at 0.979 and 1.94 Å; its O has Ga at 1.83 Å (4 O), Zn at 2.19 Å (3 O)", "C_Q_MHz": {"r²SCAN": 0.25, "LAK": 0.249, "HSE06": 0.251}, "η": {"r²SCAN": 0.04, "LAK": 0.04, "HSE06": 0.04}}, {"nucleus": "¹⁷O of atom 78", "is": "a hydroxyl's O", "neighbours_(and_how_many_O_each_metal_has)": "Ga at 1.83 Å (4 O), Zn at 2.19 Å (3 O); H at 0.979 Å", "from_the_defect_Å": 0.98, "in_the_perfect_film": "Ga at 1.87 Å (4 O), Ga at 1.88 Å (4 O), Zn at 1.98 Å (4 O)", "moved_from_there_Å": 1.21, "in_the_perfect_film_in_r²SCAN": {"C_Q_MHz": 6.23, "η": 0.65}, "C_Q_MHz": {"r²SCAN": -5.88, "LAK": -6.09, "HSE06": -6.0}, "η": {"r²SCAN": 0.79, "LAK": 0.76, "HSE06": 0.79}}, {"nucleus": "⁷¹Ga of atom 19", "is": "a metal with a share of the trapped electrons", "neighbours": "O at 1.91, 1.92 and 1.95 Å; nearest metal Zn at 2.37 Å", "from_the_defect_Å": 2.94, "in_the_perfect_film": "O at 1.84, 1.86, 1.87 and 1.87 Å; nearest metal Zn at 2.87 Å", "moved_from_there_Å": 0.38, "s_electrons_gained_in_r²SCAN": 0.16, "in_the_perfect_film_in_r²SCAN": {"C_Q_MHz": -7.8, "η": 0.94}, "C_Q_MHz": {"r²SCAN": -26.2, "LAK": -27.8, "HSE06": -27.8}, "η": {"r²SCAN": 0.03, "LAK": 0.02, "HSE06": 0.03}}, {"nucleus": "⁶⁷Zn of atom 61", "is": "a metal with a share of the trapped electrons", "neighbours": "O at 1.98, 2.04 and 2.19 Å; nearest metal Ga at 2.37 Å", "from_the_defect_Å": 2.45, "in_the_perfect_film": "O at 1.90, 1.96, 1.98 and 2.31 Å; nearest metal Ga at 2.82 Å", "moved_from_there_Å": 0.72, "s_electrons_gained_in_r²SCAN": 0.08, "in_the_perfect_film_in_r²SCAN": {"C_Q_MHz": 49.3, "η": 0.46}, "C_Q_MHz": {"r²SCAN": 22.6, "LAK": 23.6, "HSE06": 23.6}, "η": {"r²SCAN": 0.71, "LAK": 0.73, "HSE06": 0.74}}], "other_atoms_within_4_Å": {"columns": "the atom (and its neighbours), its distance from the defect in Å, C_Q in MHz in the perfect film in r²SCAN, the same here in r²SCAN, LAK and HSE06, and η here in r²SCAN", "rows": ["O 156 (Ga3) 1.94 5.95 4.14 3.94 4.27 0.91", "Ga 39 (4 O) 2.34 33.0 20.0 19.9 20.8 0.46", "O 120 (GaZn2) 2.69 5.58 5.83 5.45 5.98 0.52", "Ga 32 (4 O) 2.80 -18.6 22.3 22.4 23.2 0.90", "Zn 53 (4 O) 2.81 26.6 -26.1 -26.5 -27.1 0.95", "O 140 (Ga2Zn) 2.86 -4.63 4.98 4.58 5.22 0.70", "Ga 13 (4 O) 2.98 20.2 19.1 19.1 19.8 0.21", "O 164 (GaZn3) 3.17 2.67 2.32 2.26 2.36 0.60", "O 121 (Ga2Zn) 3.31 6.15 5.89 5.52 6.06 0.63", "Ga 24 (4 O) 3.38 28.1 24.9 25.2 25.6 0.58", "O 116 (Ga2Zn) 3.44 4.38 5.59 5.24 5.75 0.21", "O 109 (Ga2Zn) 3.51 5.67 5.60 5.17 5.82 0.27", "O 149 (Ga3) 3.58 3.75 3.73 3.55 3.87 0.92", "O 148 (InGa2) 3.63 4.45 -3.10 -2.92 -3.25 0.95", "O 135 (Ga2Zn) 3.67 4.34 4.70 4.48 4.86 0.29", "O 79 (Ga3) 3.77 4.37 5.25 4.89 5.49 0.51", "Ga 43 (4 O) 3.86 -14.2 15.5 15.5 15.9 0.80", "Zn 62 (5 O, was 4 O) 3.87 8.5 9.5 9.7 9.7 0.74", "O 108 (InGa2, was InGa3) 3.88 -1.89 -1.55 -1.41 -1.68 0.94", "Ga 38 (4 O, was 5 O) 3.94 -24.6 -27.0 -27.1 -28.1 0.71"]}, "run_times": ["r²SCAN ground state, with core levels and field gradients, in VASP, 2 runs (168 to 169 atoms): 496 to 757 s each on 16 vCPUs (AMD EPYC).", "LAK ground state, with core levels and field gradients, in VASP (169 atoms): 809 s on 16 vCPUs (Intel Xeon).", "HSE06 ground state, with core levels and field gradients, in VASP (169 atoms): 2,267 s on 16 vCPUs (Intel Xeon)."]}